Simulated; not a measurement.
{"formula": "Li6MgBr8", "space_group": "Fm-3m", "property": "Seebeck coefficient against doping and temperature", "of": {"carriers": "electrons"}, "method": {"name": "Boltzmann equation at a constant relaxation time, on r²SCAN's bands with spin–orbit coupling", "program": "The DFT code and BoltzTraP2 26.3.1", "known_error": "In our only tests with gaps over 1 eV in r²SCAN, on three oxides and TiCoSb, whose gaps reach 2.2 eV, it fell short of all 14 measured coefficients, typically by a third."}, "notes": ["BoltzTraP2 interpolated the bands from 36 k-points that symmetry leaves distinct, and misses further points near the edges by about 3 meV.", "Each mass is that of one parabolic band with as many electrons and the same conductivity or Seebeck coefficient.", "While one sign of carrier conducts, the coefficient depends on how the relaxation time changes with energy, and not on its length. The second set of values has scattering in proportion to the density of states, which in doped crystals missed measurements by more, nearly always falling short, and sometimes had the wrong sign.", "The highest power factor is sought among the dopings of 10¹⁷ to 10²¹ per cm³ that give the coefficient the carriers' own sign, and leave the Fermi level within 0.5 eV of the gap.", "Doping only moves the Fermi level in the static crystal's bands, which is crude at 10²¹ per cm³. Phonon drag and polarons are left out, and whether the crystal can be so doped or so heated isn't calculated.", "The remaining notes are on the crystal's structure and ground state.", "The gap of a halide in r²SCAN is typically 25 to 35% too narrow, by our tests."], "caution": "Some of these results are doubtful; see the notes after them.", "structure": {"cell": {"a": 10.98}, "sites": [["Li", "24d", 0, 0.25, 0.25], ["Mg", "4a", 0, 0, 0], ["Br", "8c", 0.25, 0.25, 0.25], ["Br", "24e", 0.2433, 0, 0]], "relaxed_in": "r²SCAN", "starting_structure": "a calculated one from the Materials Project"}, "values": {"net_doping_per_cm3": [1e+18, 1e+19, 1e+20, 1e+21], "seebeck_coefficient_microvolt_per_K": {"300 K": [-358, -173, -50, null], "600 K": [-448, -255, -94, null], "900 K": [-502, -307, -132, null]}, "seebeck_coefficient_with_scattering_by_density_of_states_microvolt_per_K": {"300 K": [-309, -132, -29, null], "600 K": [-398, -208, -60, null], "900 K": [-450, -256, -88, null]}, "conductivity_over_relaxation_time_1e18_per_ohm_m_s": {"300 K": [0.079, 0.78, 7.2, null], "600 K": [0.076, 0.76, 7.1, null], "900 K": [0.074, 0.73, 6.9, null]}, "fermi_level_above_the_conduction_band_bottom_eV": {"300 K": [-0.04, 0.03, 0.21, null], "600 K": [-0.14, -0.01, 0.2, null], "900 K": [-0.26, -0.07, 0.18, null]}, "conductivity_mass_in_electron_masses": {"300 K": [0.36, 0.36, 0.39, null], "600 K": [0.37, 0.37, 0.4, null], "900 K": [0.38, 0.39, 0.41, null]}, "seebeck_mass_in_electron_masses": {"300 K": [0.35, 0.35, 0.36, null], "600 K": [0.35, 0.35, 0.36, null], "900 K": [0.36, 0.36, 0.37, null]}, "highest_power_factor_over_relaxation_time_1e10_W_per_m_K2_s": {"300 K": 2.4, "600 K": 6.7, "900 K": 12}, "doping_at_that_power_factor_per_cm3": {"300 K": 2e+19, "600 K": 5e+19, "900 K": 9e+19}, "seebeck_coefficient_at_that_power_factor_microvolt_per_K": {"300 K": -130, "600 K": -135, "900 K": -136}, "gap_of_these_bands_eV": 5.4}, "ground_state": {"method": "r²SCAN", "program": "dft", "energy_above_hull_meV_per_atom": 4, "magnetic_order": "none"}, "notes_on_the_results": {"notes": ["The bands have a gap of 5.40 eV, against a gap of 5.57 eV without spin–orbit coupling.", "Within 0.3 eV of their bottom, the conduction bands have minima at Γ (one valley).", "A null Seebeck coefficient at one doping is where the Fermi level would lie over 0.5 eV beyond the gap, which wasn't calculated."]}, "run_times": {"this_property": ["r²SCAN+SOC single point with band energies, 3 runs (15 atoms, 3×3×3 k-mesh): from 7 s to 8 s (both of those: bands at 10 k-points) on 16 vCPUs, summing to 22 s.", "BoltzTraP2, band interpolation and Boltzmann transport (15 atoms, 19 bands, 36 irreducible k-points): 5 s on 4 vCPUs (Intel Xeon).", "BoltzTraP2, band interpolation and search for valleys (15 atoms, 19 bands, 36 irreducible k-points): 3 s on 4 vCPUs (Intel Xeon).", "Together these used 6.4 vCPU-minutes."]}}